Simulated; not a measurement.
{"material": "amorphous La₀.₇Si₀.₃O₁N₀.₄₃ on GaN", "family": "amorphous insulators on GaN and silicon carbide", "design": {"channel": "GaN", "host": "La", "guest": "Si", "share": 0.3, "nitrogen": 0.3}, "what": "one periodic stack of amorphous La₀.₇Si₀.₃O₁N₀.₄₃ and GaN(0001), with two interfaces", "formula": "Ga120La31H18N141O50Si13", "method": "Quenched from the melt with the learned potential PET-MAD, and partly relaxed in r²SCAN with the channel's inner planes held. The barriers use this stack's line-up, HSE06 edges for the channel, and dielectric-dependent PBE0 edges for the vibrating glass. The channel is two mirrored halves, whose backs are capped with hydrogen and face each other across a gap.", "check_against_measurements": {"summary": "Barriers for holes were compared with 18 photoemission values from three groups, mostly of simple oxides on GaN. A change of insulator within one group's values was 0.63 eV off, against 1.03 eV for predicting no change, but among the metal oxides alone it was hardly better than predicting no change. Barriers for electrons failed the same check (1.6 eV off, no better than no change), and oxynitrides, the interface's own dipole and the other properties are unchecked.", "properties": {"barrier for holes": {"bar": "missed, with an error in a change of 0.63 eV, where 0.5 was allowed and predicting no change gives 1.03", "least_change_taken_as_resolved": "0.65 eV"}}, "failed": {"barrier for electrons": "an error in a change of 1.63 eV, against a bar of 0.50 and 1.60 for predicting no change"}}, "known_limit": "Against 12 measured cases on GaN and SiC, ten of this method's conduction edges were within about 0.8 eV, as often high as low. MgO's was about 3 eV too low, and that of an oxide of Al and Ti 1.5 eV too high. So a change in the barrier for electrons between insulators was no better than predicting none.", "caveats": ["By our own rule, a cell is partly crystallised if its cations' strongest Bragg peak is over half a perfect crystal's. Glassy ones have 0.15 to 0.4 of it, and some lie between.", "The hybrid's gaps of these glasses can miss those of real films by about 2 eV either way. Silica's is 9.9 eV against a measured 8.9 (Afanas'ev and Stesmans, 2000), and MgO's barriers on GaN are 2.3 eV for holes and 0.1 for electrons, against a measured 1.2 and 2.8 (Supardan and colleagues, 2019)."], "against_photoemission": "This very pair wasn't compared. In the check's La₂O₃ on GaN, the barrier for holes is 0.97 eV below one group's measured value. Nitrogen moves the valence edge, and this design may miss by another amount.", "quench_ps": 13.8, "partly_crystallised": false, "strongest_bragg_peak_of_the_cations": 0.183, "barriers_ev": {"electrons": 1.295, "holes": -0.361}, "r2scan_gap_at_one_k_point_ev": 1.532, "largest_force_left_ev_angstrom": 0.22, "structure_from_learned_potential": {"lattice_angstrom": [[9.567, 5.524, 0.0], [-9.567, 5.524, 0.0], [0.0, 0.0, 48.149]], "sites_fractional": [["Ga", 0.0052, 0.4972, 0.5822], ["Ga", 0.1634, 0.8263, 0.5857], ["Ga", 0.0003, 0.001, 0.584], ["Ga", 0.1771, 0.3385, 0.5842], ["Ga", 0.334, 0.6691, 0.5799], ["Ga", 0.3293, 0.1581, 0.5849], ["Ga", 0.5053, 0.4957, 0.5818], ["Ga", 0.6658, 0.8291, 0.5847], ["Ga", 0.5015, 0.9969, 0.5839], ["Ga", 0.6712, 0.3305, 0.5696], ["Ga", 0.8289, 0.655, 0.5837], ["Ga", 0.8392, 0.1694, 0.5822], ["N", 0.1654, 0.6658, 0.5682], ["N", 0.3318, 0.9941, 0.5709], ["N", 0.1698, 0.1666, 0.5703], ["N", 0.3413, 0.503, 0.5691], ["N", 0.5029, 0.8341, 0.5688], ["N", 0.4985, 0.325, 0.5688], ["N", 0.6687, 0.6649, 0.5695], ["N", 0.8325, 0.9986, 0.5704], ["N", 0.6687, 0.1617, 0.568], ["N", 0.8395, 0.4977, 0.5676], ["N", 0.9973, 0.8294, 0.5713], ["N", 0.0077, 0.332, 0.5691], ["Ga", 0.1667, 0.6676, 0.5284], ["Ga", 0.3326, 0.9986, 0.5299], ["Ga", 0.1666, 0.1666, 0.5295], ["Ga", 0.3336, 0.5001, 0.5287], ["Ga", 0.501, 0.8335, 0.5288], ["Ga", 0.4954, 0.332, 0.5274], ["Ga", 0.6673, 0.6675, 0.5291], ["Ga", 0.8334, 0.999, 0.5295], ["Ga", 0.6666, 0.1614, 0.5271], ["Ga", 0.8382, 0.5043, 0.5269], ["Ga", 0.0005, 0.8335, 0.53], ["Ga", 0.0016, 0.3333, 0.5288], ["N", 0.0, 0.5, 0.5155], ["N", 0.1667, 0.8333, 0.5155], ["N", 0.0, 0.0, 0.5155], ["N", 0.1667, 0.3333, 0.5155], ["N", 0.3333, 0.6667, 0.5155], ["N", 0.3333, 0.1667, 0.5155], ["N", 0.5, 0.5, 0.5155], ["N", 0.6667, 0.8333, 0.5155], ["N", 0.5, 0.0, 0.5155], ["N", 0.6667, 0.3333, 0.5155], ["N", 0.8333, 0.6667, 0.5155], ["N", 0.8333, 0.1667, 0.5155], ["Ga", 0.0, 0.5, 0.4748], ["Ga", 0.1667, 0.8333, 0.4748], ["Ga", 0.0, 0.0, 0.4748], ["Ga", 0.1667, 0.3333, 0.4748], ["Ga", 0.3333, 0.6667, 0.4748], ["Ga", 0.3333, 0.1667, 0.4748], ["Ga", 0.5, 0.5, 0.4748], ["Ga", 0.6667, 0.8333, 0.4748], ["Ga", 0.5, 0.0, 0.4748], ["Ga", 0.6667, 0.3333, 0.4748], ["Ga", 0.8333, 0.6667, 0.4748], ["Ga", 0.8333, 0.1667, 0.4748], ["N", 0.1667, 0.6667, 0.4616], ["N", 0.3333, 1.0, 0.4616], ["N", 0.1667, 0.1667, 0.4616], ["N", 0.3333, 0.5, 0.4616], ["N", 0.5, 0.8333, 0.4616], ["N", 0.5, 0.3333, 0.4616], ["N", 0.6667, 0.6667, 0.4616], ["N", 0.8333, 1.0, 0.4616], ["N", 0.6667, 0.1667, 0.4616], ["N", 0.8333, 0.5, 0.4616], ["N", 0.0, 0.8333, 0.4616], ["N", 1.0, 0.3333, 0.4616], ["Ga", 0.1667, 0.6667, 0.4209], ["Ga", 0.3333, 1.0, 0.4209], ["Ga", 0.1667, 0.1667, 0.4209], ["Ga", 0.3333, 0.5, 0.4209], ["Ga", 0.5, 0.8333, 0.4209], ["Ga", 0.5, 0.3333, 0.4209], ["Ga", 0.6667, 0.6667, 0.4209], ["Ga", 0.8333, 1.0, 0.4209], ["Ga", 0.6667, 0.1667, 0.4209], ["Ga", 0.8333, 0.5, 0.4209], ["Ga", 0.0, 0.8333, 0.4209], ["Ga", 1.0, 0.3333, 0.4209], ["N", 0.0, 0.5, 0.4076], ["N", 0.1667, 0.8333, 0.4076], ["N", 0.0, 0.0, 0.4076], ["N", 0.1667, 0.3333, 0.4076], ["N", 0.3333, 0.6667, 0.4076], ["N", 0.3333, 0.1667, 0.4076], ["N", 0.5, 0.5, 0.4076], ["N", 0.6667, 0.8333, 0.4076], ["N", 0.5, 0.0, 0.4076], ["N", 0.6667, 0.3333, 0.4076], ["N", 0.8333, 0.6667, 0.4076], ["N", 0.8333, 0.1667, 0.4076], ["Ga", 0.0, 0.5, 0.367], ["Ga", 0.1667, 0.8333, 0.367], ["Ga", 0.0, 0.0, 0.367], ["Ga", 0.1667, 0.3333, 0.367], ["Ga", 0.3333, 0.6667, 0.367], ["Ga", 0.3333, 0.1667, 0.367], ["Ga", 0.5, 0.5, 0.367], ["Ga", 0.6667, 0.8333, 0.367], ["Ga", 0.5, 0.0, 0.367], ["Ga", 0.6667, 0.3333, 0.367], ["Ga", 0.8333, 0.6667, 0.367], ["Ga", 0.8333, 0.1667, 0.367], ["N", 0.1667, 0.6667, 0.3537], ["N", 0.3333, 1.0, 0.3537], ["N", 0.1667, 0.1667, 0.3537], ["N", 0.3333, 0.5, 0.3537], ["N", 0.5, 0.8333, 0.3537], ["N", 0.5, 0.3333, 0.3537], ["N", 0.6667, 0.6667, 0.3537], ["N", 0.8333, 1.0, 0.3537], ["N", 0.6667, 0.1667, 0.3537], ["N", 0.8333, 0.5, 0.3537], ["N", 0.0, 0.8333, 0.3537], ["N", 1.0, 0.3333, 0.3537], ["H", 0.3333, 1.0, 0.3325], ["H", 0.1667, 0.1667, 0.3325], ["H", 0.3333, 0.5, 0.3325], ["H", 0.5, 0.8333, 0.3325], ["H", 0.6667, 0.6667, 0.3325], ["H", 0.6667, 0.1667, 0.3325], ["H", 0.8333, 0.5, 0.3325], ["H", 0.0, 0.8333, 0.3325], ["H", 1.0, 0.3333, 0.3325], ["Ga", 0.9998, 0.4987, 0.9982], ["Ga", 0.1661, 0.8319, 0.9971], ["Ga", 0.9811, 0.9786, 0.0012], ["Ga", 0.1538, 0.3244, 0.9972], ["Ga", 0.3504, 0.6705, 0.0022], ["Ga", 0.3295, 0.1641, 0.0082], ["Ga", 0.5027, 0.4963, 0.9989], ["Ga", 0.6752, 0.826, 0.9969], ["Ga", 0.5037, 0.0011, 0.0019], ["Ga", 0.6665, 0.3347, 0.001], ["Ga", 0.8354, 0.6863, 0.9997], ["Ga", 0.8282, 0.1654, 0.0019], ["N", 0.1739, 0.6663, 0.0099], ["N", 0.3325, 0.9969, 0.0126], ["N", 0.1572, 0.1581, 0.0118], ["N", 0.3297, 0.4918, 0.0108], ["N", 0.5067, 0.8384, 0.0143], ["N", 0.4967, 0.3312, 0.0145], ["N", 0.6597, 0.6584, 0.0148], ["N", 0.828, 0.0016, 0.0146], ["N", 0.6644, 0.1692, 0.0152], ["N", 0.836, 0.5093, 0.0107], ["N", 0.0108, 0.8309, 0.0156], ["N", 0.9973, 0.3348, 0.0139], ["Ga", 0.167, 0.6666, 0.0529], ["Ga", 0.3327, 0.9969, 0.0545], ["Ga", 0.1627, 0.1656, 0.0542], ["Ga", 0.3331, 0.4982, 0.0532], ["Ga", 0.5023, 0.8342, 0.0544], ["Ga", 0.502, 0.3357, 0.0551], ["Ga", 0.6662, 0.6666, 0.0542], ["Ga", 0.8314, 0.9996, 0.0543], ["Ga", 0.6669, 0.1671, 0.0548], ["Ga", 0.8346, 0.5026, 0.0529], ["Ga", 0.0013, 0.8327, 0.0548], ["Ga", 0.9995, 0.3337, 0.0539], ["N", 0.0, 0.5, 0.0672], ["N", 0.1667, 0.8333, 0.0672], ["N", 0.0, 0.0, 0.0672], ["N", 0.1667, 0.3333, 0.0672], ["N", 0.3333, 0.6667, 0.0672], ["N", 0.3333, 0.1667, 0.0672], ["N", 0.5, 0.5, 0.0672], ["N", 0.6667, 0.8333, 0.0672], ["N", 0.5, 0.0, 0.0672], ["N", 0.6667, 0.3333, 0.0672], ["N", 0.8333, 0.6667, 0.0672], ["N", 0.8333, 0.1667, 0.0672], ["Ga", 0.0, 0.5, 0.1079], ["Ga", 0.1667, 0.8333, 0.1079], ["Ga", 0.0, 0.0, 0.1079], ["Ga", 0.1667, 0.3333, 0.1079], ["Ga", 0.3333, 0.6667, 0.1079], ["Ga", 0.3333, 0.1667, 0.1079], ["Ga", 0.5, 0.5, 0.1079], ["Ga", 0.6667, 0.8333, 0.1079], ["Ga", 0.5, 0.0, 0.1079], ["Ga", 0.6667, 0.3333, 0.1079], ["Ga", 0.8333, 0.6667, 0.1079], ["Ga", 0.8333, 0.1667, 0.1079], ["N", 0.1667, 0.6667, 0.1212], ["N", 0.3333, 1.0, 0.1212], ["N", 0.1667, 0.1667, 0.1212], ["N", 0.3333, 0.5, 0.1212], ["N", 0.5, 0.8333, 0.1212], ["N", 0.5, 0.3333, 0.1212], ["N", 0.6667, 0.6667, 0.1212], ["N", 0.8333, 1.0, 0.1212], ["N", 0.6667, 0.1667, 0.1212], ["N", 0.8333, 0.5, 0.1212], ["N", 0.0, 0.8333, 0.1212], ["N", 1.0, 0.3333, 0.1212], ["Ga", 0.1667, 0.6667, 0.1618], ["Ga", 0.3333, 1.0, 0.1618], ["Ga", 0.1667, 0.1667, 0.1618], ["Ga", 0.3333, 0.5, 0.1618], ["Ga", 0.5, 0.8333, 0.1618], ["Ga", 0.5, 0.3333, 0.1618], ["Ga", 0.6667, 0.6667, 0.1618], ["Ga", 0.8333, 1.0, 0.1618], ["Ga", 0.6667, 0.1667, 0.1618], ["Ga", 0.8333, 0.5, 0.1618], ["Ga", 0.0, 0.8333, 0.1618], ["Ga", 1.0, 0.3333, 0.1618], ["N", 0.0, 0.5, 0.1751], ["N", 0.1667, 0.8333, 0.1751], ["N", 0.0, 0.0, 0.1751], ["N", 0.1667, 0.3333, 0.1751], ["N", 0.3333, 0.6667, 0.1751], ["N", 0.3333, 0.1667, 0.1751], ["N", 0.5, 0.5, 0.1751], ["N", 0.6667, 0.8333, 0.1751], ["N", 0.5, 0.0, 0.1751], ["N", 0.6667, 0.3333, 0.1751], ["N", 0.8333, 0.6667, 0.1751], ["N", 0.8333, 0.1667, 0.1751], ["Ga", 0.0, 0.5, 0.2158], ["Ga", 0.1667, 0.8333, 0.2158], ["Ga", 0.0, 0.0, 0.2158], ["Ga", 0.1667, 0.3333, 0.2158], ["Ga", 0.3333, 0.6667, 0.2158], ["Ga", 0.3333, 0.1667, 0.2158], ["Ga", 0.5, 0.5, 0.2158], ["Ga", 0.6667, 0.8333, 0.2158], ["Ga", 0.5, 0.0, 0.2158], ["Ga", 0.6667, 0.3333, 0.2158], ["Ga", 0.8333, 0.6667, 0.2158], ["Ga", 0.8333, 0.1667, 0.2158], ["N", 0.1667, 0.6667, 0.2291], ["N", 0.3333, 1.0, 0.2291], ["N", 0.1667, 0.1667, 0.2291], ["N", 0.3333, 0.5, 0.2291], ["N", 0.5, 0.8333, 0.2291], ["N", 0.5, 0.3333, 0.2291], ["N", 0.6667, 0.6667, 0.2291], ["N", 0.8333, 1.0, 0.2291], ["N", 0.6667, 0.1667, 0.2291], ["N", 0.8333, 0.5, 0.2291], ["N", 0.0, 0.8333, 0.2291], ["N", 1.0, 0.3333, 0.2291], ["H", 0.3333, 1.0, 0.2502], ["H", 0.1667, 0.1667, 0.2502], ["H", 0.3333, 0.5, 0.2502], ["H", 0.5, 0.8333, 0.2502], ["H", 0.6667, 0.6667, 0.2502], ["H", 0.6667, 0.1667, 0.2502], ["H", 0.8333, 0.5, 0.2502], ["H", 0.0, 0.8333, 0.2502], ["H", 1.0, 0.3333, 0.2502], ["O", 0.2954, 0.247, 0.7852], ["N", 0.9315, 0.7892, 0.8983], ["O", 0.7476, 0.9096, 0.7979], ["O", 0.0782, 0.6117, 0.7632], ["O", 0.1577, 0.0851, 0.9193], ["La", 0.7544, 0.4718, 0.6977], ["O", 0.6268, 0.9575, 0.6698], ["O", 0.8398, 0.2086, 0.6198], ["N", 0.9878, 0.8108, 0.7611], ["O", 0.6979, 0.1055, 0.8215], ["O", 0.0083, 0.0126, 0.6222], ["Si", 0.9911, 0.6812, 0.7784], ["Si", 0.3623, 0.1465, 0.8399], ["La", 0.597, 0.3106, 0.6326], ["N", 0.745, 0.512, 0.9204], ["La", 0.0669, 0.3963, 0.8664], ["La", 0.2224, 0.2506, 0.7394], ["O", 0.8088, 0.3584, 0.6584], ["N", 0.5302, 0.4922, 0.9593], ["N", 0.8797, 0.3786, 0.7183], ["Si", 0.4429, 0.4921, 0.7079], ["N", 0.636, 0.1467, 0.9161], ["O", 0.9088, 0.6898, 0.6894], ["La", 0.5493, 0.3522, 0.7922], ["N", 0.6908, 0.5813, 0.8689], ["La", 0.5091, 0.8383, 0.9069], ["La", 0.2236, 0.9792, 0.7857], ["N", 0.6346, 0.3005, 0.9629], ["N", 0.027, 0.4967, 0.6211], ["La", 0.1175, 0.4605, 0.7001], ["O", 0.9383, 0.3452, 0.8211], ["O", 0.4722, 0.2961, 0.9213], ["N", 0.848, 0.8371, 0.9745], ["O", 0.6337, 0.2277, 0.767], ["O", 0.5157, 0.0181, 0.9629], ["La", 0.0403, 0.6678, 0.9206], ["O", 0.2016, 0.6416, 0.6662], ["O", 0.9851, 0.1199, 0.8508], ["O", 0.71, 0.3569, 0.8311], ["N", 0.6478, 0.8214, 0.6239], ["O", 0.5191, 0.4673, 0.6196], ["Si", 0.7823, 0.171, 0.8998], ["La", 0.3341, 0.0244, 0.9293], ["La", 0.4325, 0.5752, 0.6433], ["O", 0.584, 0.5759, 0.8045], ["O", 0.0651, 0.741, 0.81], ["La", 0.6093, 0.3257, 0.8809], ["O", 0.5488, 0.6369, 0.6911], ["O", 0.4335, 0.103, 0.8156], ["O", 0.5313, 0.2343, 0.6754], ["N", 0.5348, 0.0207, 0.6226], ["O", 0.1601, 0.8427, 0.9585], ["O", 0.3247, 0.3959, 0.6832], ["La", 0.586, 0.987, 0.7799], ["O", 0.4404, 0.3161, 0.8408], ["La", 0.3362, 0.9717, 0.6543], ["La", 0.2944, 0.6059, 0.7765], ["La", 0.4921, 0.1572, 0.7227], ["N", 0.2594, 0.5384, 0.8258], ["Si", 0.755, 0.6536, 0.9012], ["O", 0.3139, 0.6728, 0.6185], ["Si", 0.5418, 0.638, 0.9432], ["N", 0.809, 0.1754, 0.9624], ["Si", 0.9668, 0.3089, 0.9502], ["O", 0.5324, 0.7384, 0.9676], ["O", 0.2485, 0.3633, 0.8779], ["O", 0.352, 0.9082, 0.7032], ["N", 0.7967, 0.2512, 0.8694], ["La", 0.1602, 0.1911, 0.6522], ["La", 0.4956, 0.8138, 0.7103], ["O", 0.0327, 0.2115, 0.7108], ["Si", 0.615, 0.9415, 0.6363], ["La", 0.8909, 0.3637, 0.7668], ["La", 0.9323, 0.7977, 0.6452], ["O", 0.3541, 0.831, 0.7938], ["O", 0.9398, 0.2889, 0.9152], ["La", 0.8968, 0.9463, 0.9328], ["O", 0.197, 0.0765, 0.8305], ["N", 0.1024, 0.2876, 0.9593], ["La", 0.2896, 0.7603, 0.8415], ["O", 0.0541, 0.6004, 0.8698], ["O", 0.8063, 0.6043, 0.6203], ["Si", 0.9268, 0.3485, 0.6389], ["O", 0.8341, 0.5469, 0.7859], ["O", 0.1414, 0.9793, 0.6739], ["N", 0.5033, 0.7909, 0.8606], ["N", 0.6734, 0.7285, 0.9201], ["La", 0.0953, 0.0214, 0.8745], ["O", 0.1074, 0.3507, 0.7709], ["O", 0.3978, 0.5936, 0.925], ["La", 0.8792, 0.5991, 0.8407], ["La", 0.7451, 0.9477, 0.8449], ["Si", 0.655, 0.1647, 0.9512], ["La", 0.8158, 0.1596, 0.6955], ["La", 0.2801, 0.3434, 0.9249], ["O", 0.0122, 0.3096, 0.6619], ["La", 0.7181, 0.7332, 0.7717], ["O", 0.53, 0.7688, 0.7571], ["O", 0.2248, 0.3641, 0.6211], ["O", 0.9956, 0.4685, 0.9586], ["Si", 0.7821, 0.2594, 0.8347], ["Si", 0.6075, 0.4088, 0.9419], ["O", 0.3335, 0.5304, 0.7268], ["La", 0.1141, 0.853, 0.7153], ["O", 0.64, 0.0323, 0.7292], ["O", 0.775, 0.019, 0.8979], ["N", 0.507, 0.4079, 0.727], ["O", 0.2828, 0.8278, 0.9058], ["La", 0.143, 0.2724, 0.813], ["N", 0.2693, 0.0631, 0.7404], ["O", 0.3481, 0.1564, 0.6237], ["La", 0.4661, 0.5507, 0.8494], ["N", 0.1507, 0.7931, 0.6252], ["O", 0.3575, 0.0913, 0.8715], ["Si", 0.165, 0.6491, 0.633]]}, "structure_after_r2scan": {"lattice_angstrom": [[9.567, 5.524, 0.0], [-9.567, 5.524, 0.0], [0.0, 0.0, 48.149]], "sites_fractional": [["Ga", 0.0046, 0.4979, 0.5827], ["Ga", 0.1628, 0.8268, 0.5857], ["Ga", 0.9982, 0.0024, 0.5842], ["Ga", 0.1753, 0.3382, 0.5843], ["Ga", 0.3331, 0.669, 0.5798], ["Ga", 0.3279, 0.1586, 0.5851], ["Ga", 0.5051, 0.4971, 0.5825], ["Ga", 0.6633, 0.8298, 0.585], ["Ga", 0.4986, 0.9966, 0.5836], ["Ga", 0.6707, 0.3312, 0.5699], ["Ga", 0.8279, 0.6561, 0.5831], ["Ga", 0.835, 0.1723, 0.5825], ["N", 0.1645, 0.6659, 0.5682], ["N", 0.3298, 0.9949, 0.5706], ["N", 0.1685, 0.1669, 0.5703], ["N", 0.3403, 0.5028, 0.5693], ["N", 0.5012, 0.834, 0.5686], ["N", 0.4981, 0.3264, 0.569], ["N", 0.6674, 0.6661, 0.5694], ["N", 0.8305, 0.0011, 0.5708], ["N", 0.6653, 0.1612, 0.5674], ["N", 0.8392, 0.4981, 0.5675], ["N", 0.9968, 0.8311, 0.5713], ["N", 0.0062, 0.3324, 0.5693], ["Ga", 0.1665, 0.6676, 0.5286], ["Ga", 0.3322, 0.9987, 0.53], ["Ga", 0.1665, 0.1667, 0.5298], ["Ga", 0.3336, 0.5001, 0.529], ["Ga", 0.5008, 0.8336, 0.5288], ["Ga", 0.4953, 0.3321, 0.5279], ["Ga", 0.6669, 0.6677, 0.5293], ["Ga", 0.8329, 0.9995, 0.5299], ["Ga", 0.6662, 0.1615, 0.5272], ["Ga", 0.8383, 0.5043, 0.5272], ["Ga", 0.0006, 0.8338, 0.5302], ["Ga", 0.0016, 0.3334, 0.5291], ["N", 0.0, 0.5, 0.5155], ["N", 0.1667, 0.8333, 0.5155], ["N", 0.0, 0.0, 0.5155], ["N", 0.1667, 0.3333, 0.5155], ["N", 0.3333, 0.6667, 0.5155], ["N", 0.3333, 0.1667, 0.5155], ["N", 0.5, 0.5, 0.5155], ["N", 0.6667, 0.8333, 0.5155], ["N", 0.5, 0.0, 0.5155], ["N", 0.6667, 0.3333, 0.5155], ["N", 0.8333, 0.6667, 0.5155], ["N", 0.8333, 0.1667, 0.5155], ["Ga", 0.0, 0.5, 0.4748], ["Ga", 0.1667, 0.8333, 0.4748], ["Ga", 0.0, 0.0, 0.4748], ["Ga", 0.1667, 0.3333, 0.4748], ["Ga", 0.3333, 0.6667, 0.4748], ["Ga", 0.3333, 0.1667, 0.4748], ["Ga", 0.5, 0.5, 0.4748], ["Ga", 0.6667, 0.8333, 0.4748], ["Ga", 0.5, 0.0, 0.4748], ["Ga", 0.6667, 0.3333, 0.4748], ["Ga", 0.8333, 0.6667, 0.4748], ["Ga", 0.8333, 0.1667, 0.4748], ["N", 0.1667, 0.6667, 0.4616], ["N", 0.3333, 1.0, 0.4616], ["N", 0.1667, 0.1667, 0.4616], ["N", 0.3333, 0.5, 0.4616], ["N", 0.5, 0.8333, 0.4616], ["N", 0.5, 0.3333, 0.4616], ["N", 0.6667, 0.6667, 0.4616], ["N", 0.8333, 1.0, 0.4616], ["N", 0.6667, 0.1667, 0.4616], ["N", 0.8333, 0.5, 0.4616], ["N", 0.0, 0.8333, 0.4616], ["N", 1.0, 0.3333, 0.4616], ["Ga", 0.1667, 0.6667, 0.4209], ["Ga", 0.3333, 1.0, 0.4209], ["Ga", 0.1667, 0.1667, 0.4209], ["Ga", 0.3333, 0.5, 0.4209], ["Ga", 0.5, 0.8333, 0.4209], ["Ga", 0.5, 0.3333, 0.4209], ["Ga", 0.6667, 0.6667, 0.4209], ["Ga", 0.8333, 1.0, 0.4209], ["Ga", 0.6667, 0.1667, 0.4209], ["Ga", 0.8333, 0.5, 0.4209], ["Ga", 0.0, 0.8333, 0.4209], ["Ga", 1.0, 0.3333, 0.4209], ["N", 0.0, 0.5, 0.4076], ["N", 0.1667, 0.8333, 0.4076], ["N", 0.0, 0.0, 0.4076], ["N", 0.1667, 0.3333, 0.4076], ["N", 0.3333, 0.6667, 0.4076], ["N", 0.3333, 0.1667, 0.4076], ["N", 0.5, 0.5, 0.4076], ["N", 0.6667, 0.8333, 0.4076], ["N", 0.5, 0.0, 0.4076], ["N", 0.6667, 0.3333, 0.4076], ["N", 0.8333, 0.6667, 0.4076], ["N", 0.8333, 0.1667, 0.4076], ["Ga", 0.0, 0.5, 0.367], ["Ga", 0.1667, 0.8333, 0.367], ["Ga", 0.0, 0.0, 0.367], ["Ga", 0.1667, 0.3333, 0.367], ["Ga", 0.3333, 0.6667, 0.367], ["Ga", 0.3333, 0.1667, 0.367], ["Ga", 0.5, 0.5, 0.367], ["Ga", 0.6667, 0.8333, 0.367], ["Ga", 0.5, 0.0, 0.367], ["Ga", 0.6667, 0.3333, 0.367], ["Ga", 0.8333, 0.6667, 0.367], ["Ga", 0.8333, 0.1667, 0.367], ["N", 0.1667, 0.6667, 0.3537], ["N", 0.3333, 1.0, 0.3537], ["N", 0.1667, 0.1667, 0.3537], ["N", 0.3333, 0.5, 0.3537], ["N", 0.5, 0.8333, 0.3537], ["N", 0.5, 0.3333, 0.3537], ["N", 0.6667, 0.6667, 0.3537], ["N", 0.8333, 1.0, 0.3537], ["N", 0.6667, 0.1667, 0.3537], ["N", 0.8333, 0.5, 0.3537], ["N", 0.0, 0.8333, 0.3537], ["N", 1.0, 0.3333, 0.3537], ["H", 0.3333, 1.0, 0.3325], ["H", 0.1667, 0.1667, 0.3325], ["H", 0.3333, 0.5, 0.3325], ["H", 0.5, 0.8333, 0.3325], ["H", 0.6667, 0.6667, 0.3325], ["H", 0.6667, 0.1667, 0.3325], ["H", 0.8333, 0.5, 0.3325], ["H", 0.0, 0.8333, 0.3325], ["H", 1.0, 0.3333, 0.3325], ["Ga", 0.0007, 0.5024, 0.9985], ["Ga", 0.1668, 0.8335, 0.9968], ["Ga", 0.9809, 0.98, 0.0013], ["Ga", 0.1522, 0.3279, 0.9969], ["Ga", 0.3548, 0.6741, 0.0005], ["Ga", 0.33, 0.1656, 0.0075], ["Ga", 0.502, 0.4978, 0.999], ["Ga", 0.6734, 0.8265, 0.9972], ["Ga", 0.504, 0.0035, 0.0013], ["Ga", 0.6671, 0.3367, 0.0008], ["Ga", 0.8343, 0.6874, 0.9999], ["Ga", 0.8281, 0.1679, 0.0013], ["N", 0.1762, 0.6687, 0.0099], ["N", 0.3328, 0.9986, 0.0127], ["N", 0.1575, 0.1606, 0.0114], ["N", 0.3296, 0.494, 0.0109], ["N", 0.5078, 0.8418, 0.0144], ["N", 0.4972, 0.3328, 0.0144], ["N", 0.6587, 0.66, 0.0151], ["N", 0.8283, 0.0043, 0.0146], ["N", 0.6647, 0.1712, 0.015], ["N", 0.836, 0.5113, 0.0111], ["N", 0.011, 0.8328, 0.0156], ["N", 0.9962, 0.3369, 0.014], ["Ga", 0.1679, 0.667, 0.0524], ["Ga", 0.3328, 0.9971, 0.0542], ["Ga", 0.1627, 0.1659, 0.0538], ["Ga", 0.3329, 0.4989, 0.0528], ["Ga", 0.5021, 0.8346, 0.0541], ["Ga", 0.5018, 0.3357, 0.0549], ["Ga", 0.6659, 0.6667, 0.0543], ["Ga", 0.8311, 0.0, 0.0541], ["Ga", 0.6668, 0.1671, 0.0545], ["Ga", 0.8347, 0.503, 0.0528], ["Ga", 0.0015, 0.8327, 0.0547], ["Ga", 0.9992, 0.3338, 0.0538], ["N", 0.0, 0.5, 0.0672], ["N", 0.1667, 0.8333, 0.0672], ["N", 0.0, 0.0, 0.0672], ["N", 0.1667, 0.3333, 0.0672], ["N", 0.3333, 0.6667, 0.0672], ["N", 0.3333, 0.1667, 0.0672], ["N", 0.5, 0.5, 0.0672], ["N", 0.6667, 0.8333, 0.0672], ["N", 0.5, 0.0, 0.0672], ["N", 0.6667, 0.3333, 0.0672], ["N", 0.8333, 0.6667, 0.0672], ["N", 0.8333, 0.1667, 0.0672], ["Ga", 0.0, 0.5, 0.1079], ["Ga", 0.1667, 0.8333, 0.1079], ["Ga", 0.0, 0.0, 0.1079], ["Ga", 0.1667, 0.3333, 0.1079], ["Ga", 0.3333, 0.6667, 0.1079], ["Ga", 0.3333, 0.1667, 0.1079], ["Ga", 0.5, 0.5, 0.1079], ["Ga", 0.6667, 0.8333, 0.1079], ["Ga", 0.5, 0.0, 0.1079], ["Ga", 0.6667, 0.3333, 0.1079], ["Ga", 0.8333, 0.6667, 0.1079], ["Ga", 0.8333, 0.1667, 0.1079], ["N", 0.1667, 0.6667, 0.1212], ["N", 0.3333, 1.0, 0.1212], ["N", 0.1667, 0.1667, 0.1212], ["N", 0.3333, 0.5, 0.1212], ["N", 0.5, 0.8333, 0.1212], ["N", 0.5, 0.3333, 0.1212], ["N", 0.6667, 0.6667, 0.1212], ["N", 0.8333, 1.0, 0.1212], ["N", 0.6667, 0.1667, 0.1212], ["N", 0.8333, 0.5, 0.1212], ["N", 0.0, 0.8333, 0.1212], ["N", 1.0, 0.3333, 0.1212], ["Ga", 0.1667, 0.6667, 0.1618], ["Ga", 0.3333, 1.0, 0.1618], ["Ga", 0.1667, 0.1667, 0.1618], ["Ga", 0.3333, 0.5, 0.1618], ["Ga", 0.5, 0.8333, 0.1618], ["Ga", 0.5, 0.3333, 0.1618], ["Ga", 0.6667, 0.6667, 0.1618], ["Ga", 0.8333, 1.0, 0.1618], ["Ga", 0.6667, 0.1667, 0.1618], ["Ga", 0.8333, 0.5, 0.1618], ["Ga", 0.0, 0.8333, 0.1618], ["Ga", 1.0, 0.3333, 0.1618], ["N", 0.0, 0.5, 0.1751], ["N", 0.1667, 0.8333, 0.1751], ["N", 0.0, 0.0, 0.1751], ["N", 0.1667, 0.3333, 0.1751], ["N", 0.3333, 0.6667, 0.1751], ["N", 0.3333, 0.1667, 0.1751], ["N", 0.5, 0.5, 0.1751], ["N", 0.6667, 0.8333, 0.1751], ["N", 0.5, 0.0, 0.1751], ["N", 0.6667, 0.3333, 0.1751], ["N", 0.8333, 0.6667, 0.1751], ["N", 0.8333, 0.1667, 0.1751], ["Ga", 0.0, 0.5, 0.2158], ["Ga", 0.1667, 0.8333, 0.2158], ["Ga", 0.0, 0.0, 0.2158], ["Ga", 0.1667, 0.3333, 0.2158], ["Ga", 0.3333, 0.6667, 0.2158], ["Ga", 0.3333, 0.1667, 0.2158], ["Ga", 0.5, 0.5, 0.2158], ["Ga", 0.6667, 0.8333, 0.2158], ["Ga", 0.5, 0.0, 0.2158], ["Ga", 0.6667, 0.3333, 0.2158], ["Ga", 0.8333, 0.6667, 0.2158], ["Ga", 0.8333, 0.1667, 0.2158], ["N", 0.1667, 0.6667, 0.2291], ["N", 0.3333, 1.0, 0.2291], ["N", 0.1667, 0.1667, 0.2291], ["N", 0.3333, 0.5, 0.2291], ["N", 0.5, 0.8333, 0.2291], ["N", 0.5, 0.3333, 0.2291], ["N", 0.6667, 0.6667, 0.2291], ["N", 0.8333, 1.0, 0.2291], ["N", 0.6667, 0.1667, 0.2291], ["N", 0.8333, 0.5, 0.2291], ["N", 0.0, 0.8333, 0.2291], ["N", 1.0, 0.3333, 0.2291], ["H", 0.3333, 1.0, 0.2502], ["H", 0.1667, 0.1667, 0.2502], ["H", 0.3333, 0.5, 0.2502], ["H", 0.5, 0.8333, 0.2502], ["H", 0.6667, 0.6667, 0.2502], ["H", 0.6667, 0.1667, 0.2502], ["H", 0.8333, 0.5, 0.2502], ["H", 0.0, 0.8333, 0.2502], ["H", 1.0, 0.3333, 0.2502], ["O", 0.2798, 0.2363, 0.7861], ["N", 0.9282, 0.7981, 0.8996], ["O", 0.7145, 0.9101, 0.7982], ["O", 0.0603, 0.6244, 0.7629], ["O", 0.1574, 0.0873, 0.9222], ["La", 0.7398, 0.4731, 0.6999], ["O", 0.6052, 0.9498, 0.67], ["O", 0.8194, 0.2302, 0.6181], ["N", 0.9492, 0.8072, 0.7589], ["O", 0.7361, 0.1689, 0.8117], ["O", 0.0001, 0.013, 0.6222], ["Si", 0.9591, 0.6822, 0.7766], ["Si", 0.3524, 0.1553, 0.8413], ["La", 0.5967, 0.3101, 0.6327], ["N", 0.7407, 0.5196, 0.9203], ["La", 0.0674, 0.4163, 0.8661], ["La", 0.2032, 0.2492, 0.7413], ["O", 0.8076, 0.3751, 0.6594], ["N", 0.5311, 0.498, 0.9596], ["N", 0.8663, 0.3777, 0.7194], ["Si", 0.4224, 0.4891, 0.7089], ["N", 0.6359, 0.1501, 0.9154], ["O", 0.8955, 0.6883, 0.6887], ["La", 0.537, 0.3561, 0.7918], ["N", 0.6855, 0.5923, 0.8696], ["La", 0.5211, 0.8538, 0.9077], ["La", 0.2061, 0.9786, 0.7874], ["N", 0.6374, 0.3067, 0.9627], ["N", 0.0286, 0.5018, 0.6216], ["La", 0.1018, 0.4579, 0.7004], ["O", 0.9388, 0.4197, 0.8245], ["O", 0.4702, 0.3, 0.9224], ["N", 0.8442, 0.8365, 0.9751], ["O", 0.6088, 0.2291, 0.7649], ["O", 0.5162, 0.0225, 0.9624], ["La", 0.033, 0.6743, 0.9211], ["O", 0.2068, 0.6434, 0.6661], ["O", 0.9793, 0.1412, 0.844], ["O", 0.6898, 0.3726, 0.8329], ["N", 0.6403, 0.8191, 0.6241], ["O", 0.5166, 0.4694, 0.6201], ["Si", 0.7851, 0.1846, 0.8988], ["La", 0.3326, 0.029, 0.9267], ["La", 0.4222, 0.5705, 0.6442], ["O", 0.5511, 0.5763, 0.8015], ["O", 0.0299, 0.7497, 0.8079], ["La", 0.602, 0.3362, 0.881], ["O", 0.5331, 0.6336, 0.6925], ["O", 0.4276, 0.1125, 0.8177], ["O", 0.5278, 0.2352, 0.6755], ["N", 0.5257, 0.0177, 0.6222], ["O", 0.1619, 0.8442, 0.9586], ["O", 0.3078, 0.395, 0.6835], ["La", 0.5641, 0.9951, 0.7797], ["O", 0.4109, 0.3246, 0.8404], ["La", 0.3306, 0.9764, 0.6551], ["La", 0.2731, 0.6183, 0.7798], ["La", 0.4693, 0.1554, 0.7228], ["N", 0.2581, 0.5574, 0.8315], ["Si", 0.752, 0.6639, 0.9018], ["O", 0.3137, 0.6733, 0.6182], ["Si", 0.5361, 0.6395, 0.9431], ["N", 0.8084, 0.1797, 0.9618], ["Si", 0.9634, 0.3184, 0.9498], ["O", 0.5194, 0.7334, 0.9684], ["O", 0.1915, 0.31, 0.8819], ["O", 0.3321, 0.9062, 0.7035], ["N", 0.7864, 0.2481, 0.8668], ["La", 0.1476, 0.1897, 0.6531], ["La", 0.471, 0.809, 0.7105], ["O", 0.0156, 0.2107, 0.7115], ["Si", 0.6006, 0.9344, 0.6364], ["La", 0.8765, 0.3647, 0.7682], ["La", 0.9313, 0.795, 0.6448], ["O", 0.3337, 0.842, 0.7965], ["O", 0.9348, 0.3106, 0.9149], ["La", 0.8985, 0.9512, 0.9342], ["O", 0.1847, 0.0692, 0.8336], ["N", 0.0995, 0.298, 0.9591], ["La", 0.2944, 0.788, 0.8477], ["O", 0.053, 0.616, 0.8735], ["O", 0.8048, 0.6046, 0.6194], ["Si", 0.9187, 0.3569, 0.6393], ["O", 0.8059, 0.5412, 0.783], ["O", 0.1311, 0.9799, 0.6737], ["N", 0.5114, 0.8215, 0.8609], ["N", 0.6711, 0.7384, 0.9213], ["La", 0.0796, 0.0578, 0.8761], ["O", 0.0994, 0.3618, 0.7743], ["O", 0.3964, 0.5939, 0.9236], ["La", 0.8849, 0.615, 0.843], ["La", 0.7424, 0.9967, 0.8425], ["Si", 0.6543, 0.1695, 0.9506], ["La", 0.7968, 0.1596, 0.6966], ["La", 0.2752, 0.3431, 0.9257], ["O", 0.9942, 0.3021, 0.6613], ["La", 0.6939, 0.7399, 0.7704], ["O", 0.4969, 0.7714, 0.7578], ["O", 0.2186, 0.3621, 0.6213], ["O", 0.9904, 0.4755, 0.9593], ["Si", 0.7835, 0.2963, 0.8336], ["Si", 0.6071, 0.4143, 0.9421], ["O", 0.3133, 0.5294, 0.7269], ["La", 0.0946, 0.8522, 0.7164], ["O", 0.6222, 0.0293, 0.7293], ["O", 0.7973, 0.0421, 0.8968], ["N", 0.4804, 0.4003, 0.7281], ["O", 0.2948, 0.8363, 0.9029], ["La", 0.1647, 0.2932, 0.816], ["N", 0.2482, 0.0593, 0.7416], ["O", 0.3435, 0.1575, 0.6236], ["La", 0.4857, 0.5889, 0.8467], ["N", 0.1528, 0.7963, 0.6252], ["O", 0.3627, 0.1128, 0.8734], ["Si", 0.1676, 0.6528, 0.6333]]}, "definitions": "The barrier for holes is the channel's valence edge less the insulator's, and that for electrons is the insulator's conduction edge less the channel's. By our own rule, the glass's valence edge passes over one filled level for every 20 anions, which in oxides usually puts it 0.2 to 0.7 eV under the highest, and with nitrogen can put it further. Its conduction edge passes over up to as many empty levels that are spread over fewer than ten atoms.", "run_times": ["r²SCAN and HSE06 on the channel's crystal (4 atoms): 11 s on 16 vCPUs (Intel Xeon).", "melt, quench and vibrations of the glass with PET-MAD, 6 runs (97 atoms): 1,858 to 2,041 s each on 4 vCPUs (AMD EPYC).", "r²SCAN relaxation of the glass in the DFT code, 6 runs (97 atoms): 302 to 927 s each on 16 vCPUs (Intel Xeon).", "levels of the glass in the DFT code, once with HSE06 and twice with dielectric-dependent PBE0, 6 runs (97 atoms): 361 to 512 s each on 16 vCPUs (Intel Xeon).", "melt and quench of the insulator on the channel with PET-MAD, 10 runs (283 atoms): 1,113 to 5,206 s each on 16 vCPUs (AMD EPYC).", "r²SCAN relaxation of the stack in the DFT code, 10 runs (373 atoms): 660 to 1,631 s each on 16 vCPUs (Intel Xeon)."]}